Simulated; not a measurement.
{"formula": "Y4NiBi", "space_group": "P2_1/m", "property": "relaxed structure and formation energy", "method": {"name": "r²SCAN", "program": "our DFT code", "known_error": "On alloys and other crystals with few anions or none in our tests, it missed measured formation enthalpies by 0.05 eV per atom and volumes by 1.5% on average. Its competing phases and elements may have used any of our builds. Put on one zero, their energies agreed within 0.13 meV per atom in nine of ten, but about one magnetic run in fifty ended in another state."}, "notes": ["A learned potential took the relaxation's first steps, and DFT finished it. No distortion of lower symmetry was looked for, except any that an order of spins or orbitals brings, so the crystal may be unstable against one.", "The values with spin–orbit coupling rest on a further run, with no atom moved and the spins started along c. All the others leave it out. In our tests on six compounds, our DFT code and VASP differed by 0.01 eV per atom on average in the coupling's effect on the formation energy.", "The hull is built from a list of measured and predicted phases of these elements, in the same method. Most of those were relaxed by a learned potential and then loosely by DFT, which in a few left the potential's cell as it was.", "In our tests the cohesive energies of 22 transition metals missed by 0.4 eV per atom on average, and a compound carries its elements' errors in proportion.", "Without spin–orbit coupling, which lowers free atoms of Tl, Pb, Bi and Po, the cohesive energy is too high.", "The states at the Fermi level are averaged over about 0.1 eV.", "A label such as Y1 counts that element's sites, in the structure's order.", "The formation energy is relative to hcp Y (ferromagnetic in r²SCAN, unlike the real metal; the moments lower that metal by about 40 meV per Y atom), ferromagnetic fcc Ni and rhombohedral Bi.", "Our list of phases has no other structure of this formula, so none was compared.", "r²SCAN can give a metal moments that are too large, or that the real one lacks, and can choose the wrong order."], "caution": "Some of these results are doubtful; see the notes after them.", "structure": {"cell": {"a": 6.156, "b": 6.657, "c": 8.627, "beta": 109.71}, "sites": [["Y", "2e", 0.0542, 0.25, 0.4165], ["Y", "2e", 0.0993, 0.25, 0.8706], ["Y", "4f", 0.4864, -0.0006, 0.2976], ["Ni", "2e", 0.7504, 0.25, 0.5655], ["Bi", "2e", 0.7114, 0.25, 0.048]], "relaxed_in": "r²SCAN", "before_relaxation": {"source": "a calculated one from the Alexandria database", "space_group": "P2_1/m", "cell": {"a": 6.14, "b": 6.667, "c": 8.692, "beta": 109.98}, "sites": [["Y", "2e", 0.0599, 0.25, 0.4162], ["Y", "2e", 0.0967, 0.25, 0.8689], ["Y", "4f", 0.4865, 0.0007, 0.296], ["Ni", "2e", 0.747, 0.25, 0.5637], ["Bi", "2e", 0.7108, 0.25, 0.0489]]}}, "values": {"formation_energy_eV_per_atom": -0.482, "energy_above_hull_meV_per_atom": 51, "cohesive_energy_eV_per_atom": 4.38, "band_gap_eV": 0.0, "states_at_fermi_level_per_eV_per_atom": 0.59, "unenhanced_sommerfeld_coefficient_mJ_per_K2_per_mol_of_atoms": 1.38, "density_g_per_cm3": 6.22, "volume_Å3_per_atom": 27.73, "magnetic_order": "ferromagnetic", "kind_of_order_is_decided_in_this_method": false, "net_moment_μB_per_formula_unit": 0.71, "formation_energy_with_spin_orbit_eV_per_atom": -0.47, "band_gap_with_spin_orbit_eV": 0.0, "states_at_fermi_level_with_spin_orbit_per_eV_per_atom": 0.6, "dimensions_of_bonding": 3, "is_polar": false, "nearest_neighbours_Å": {"Y–Ni": 2.6, "Y–Bi": 3.17}, "neighbours": {"Y1": "1 Ni at 2.60 Å, 1 Bi at 3.17 Å and 9 Y at 3.48 to 3.83 Å [2 more Ni at 3.52 Å]", "Y2": "1 Ni at 2.78 Å and 4 Bi (1 at 3.24, 2 at 3.52 and 1 at 3.56 Å)", "Y3": "2 Ni at 2.73 and 2.87 Å (104° apart), 2 Bi at 3.27 and 3.37 Å and 8 Y at 3.32 to 3.79 Å", "Ni": "6 Y at 2.60 to 2.87 Å [trigonal prism]", "Bi": "9 Y at 3.17 to 3.56 Å"}, "lowest_mixture_of_other_formulas": [{"formula": "Y5NiBi2", "space_group": "Pnma", "share_of_atoms": 0.606, "formation_energy_eV_per_atom": -0.697, "structure_is_by_analogy": true}, {"formula": "Y12Ni6Bi", "space_group": "Im-3", "share_of_atoms": 0.288, "formation_energy_eV_per_atom": -0.385, "structure_is_from": "Alexandria"}, {"formula": "Y", "share_of_atoms": 0.106}], "energy_above_that_mixture_meV_per_atom": 51}, "notes_on_the_results": {"notes": ["A rougher run with slight opposed spins ended close enough in energy to parallel spins that those may not be the lowest, so the kind of order isn't decided."]}, "run_times": {"relaxation_and_ground_state": ["The learned potential PET-OMat, first guess at the structure, which DFT may not use (12 atoms): 11 s on 4 vCPUs (Intel Xeon).", "Our DFT code, r²SCAN single point, 2 runs (12 atoms): 24 s (96 k-points, light settings) and 46 s (30 k-points, spin-polarised) on 4 vCPUs (AMD EPYC).", "Our DFT code, r²SCAN single point, 11 runs: from 11 s (12 atoms, 96 k-points, spin-polarised, light settings) to 61 s (24 atoms, 60 k-points, spin-polarised, light settings) on 16 vCPUs, summing to 5.8 min.", "Our DFT code, r²SCAN relaxation, 2 runs (12 atoms, 120 k-points, 6 steps): 20 s and 40 s (spin-polarised) on 16 vCPUs (AMD EPYC).", "Our DFT code, r²SCAN single point with band energies (12 atoms, 270 k-points, bands at 216 k-points, spin-polarised): 61 s on 16 vCPUs (AMD EPYC).", "Our DFT code, r²SCAN single point with density of states (12 atoms, 60 k-points, 480-point k-mesh for the density of states, spin-polarised): 27 s on 16 vCPUs (AMD EPYC).", "Our DFT code, r²SCAN+SOC single point with density of states (12 atoms, 60 k-points, 480-point k-mesh for the density of states): 1.9 min on 16 vCPUs (AMD EPYC).", "Together these used 2.8 vCPU-hours."]}}